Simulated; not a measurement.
{"formula": "Sr2ZnBiP", "space_group": "P2_1/m", "property": "point defect", "of": {"defect": "Zn vacancy"}, "method": {"name": "HSE06 supercell at one k-point, with the atoms held where r²SCAN+rVV10 left them after a search in PBEsol, and corrected for its size", "program": "VASP 6.6.1, with our DFT code for the band gap and the permittivities, and pydefect 0.10.1 for the correction", "known_error": "This sort of defect wasn't checked systematically, but donors' levels deeper than 0.1 eV were 0.3 eV from measured ones on average, and anion vacancies' 0.5 eV; it binds localised holes less deeply than our study in r²SCAN, by up to 2 eV in the widest gaps."}, "notes": ["Charges from +2 to −2 were calculated, in a supercell of 50 atoms whose images lie 11.2 Å apart. There, at one mean-value k-point, away from Γ, VASP relaxed 26 defect structures with PBEsol, and then, with r²SCAN+rVV10, the best at each charge that the defect held. A relaxation stops, often at its first step in the second functional, once it is predicted to gain under 4 meV more in the first or 8 meV in the second, and that gain is counted. One that runs out of steps may have up to 50 meV left. The size correction (after Kumagai and Oba) uses a static permittivity of 13 to 20 by axis.", "At a charge of 0 or above, the vacancy's holes can bond the anions around it in many ways. So further starting structures brought those anions together, or moved one towards the empty site. The most promising new structures, if any, were also relaxed in r²SCAN+rVV10, and count where it finds them clearly lower. A still lower one isn't ruled out.", "Only the nearest neighbours are listed, so longer bonds may be left out.", "The remaining notes are on the crystal's structure and ground state.", "Without spin–orbit coupling, the gap in r²SCAN+rVV10 of a compound of Pb, Bi or Po can be far wider than the real one, as it is in PbTe and Bi₂Te₃.", "With spin–orbit coupling a gap in r²SCAN+rVV10 is usually too narrow, so it needn't be nearer the real one than the gap without."], "values": {"host_band_gap_eV": 0.84, "stable_charges": [0, -2], "further_charges_may_be_stable": true, "transition_levels": [{"charges": "0/-2", "above_valence_band_eV": 0.28, "below_conduction_band_eV": 0.55}]}, "structure": {"cell": {"a": 7.585, "b": 4.484, "c": 9.378, "beta": 106.74}, "sites": [["Sr", "2e", 0.1946, 0.25, 0.3932], ["Sr", "2e", 0.2259, 0.25, 0.9733], ["Zn", "2e", 0.5191, 0.25, 0.74], ["Bi", "2e", 0.6938, 0.25, 0.3014], ["P", "2e", 0.8286, 0.25, 0.8235]], "relaxed_in": "r²SCAN+rVV10", "starting_structure": "a calculated one from the Alexandria database"}, "ground_state": {"method": "r²SCAN+rVV10", "program": "our DFT code", "energy_above_hull_meV_per_atom": 3, "magnetic_order": "none"}, "notes_on_the_results": {"notes": ["VASP then ran HSE06 on six of the defect's structures and on the perfect cell, with the atoms held. Those are the states that were stable in r²SCAN or might become so, and the hybrid hasn't tested any other charge. The valence-band top is the perfect cell's highest level, moved by r²SCAN's step from its k-point to the true top, and the gap of 0.8 eV is HSE06's by our DFT code. These values leave out spin–orbit coupling, which narrows the ground state's gap by 0.14 eV.", "As the Fermi level rises through the gap, the defect's charge goes from 0 to −2. (0/−2) lies 0.28 eV above the valence-band top and 0.55 eV below the conduction-band bottom. It takes more than one electron at once, but there the charge −1 lies 0.01 eV higher, so near that a negative U isn't shown. No positive state was found to be stable in the gap (though the crossing (+1/0) lies only 0.27 eV inside the valence band).", "Counting from the valence-band top, the study from r²SCAN+rVV10's energies, in the same gap, has (0/−1) at 0.12 eV; (−1/−2) at 0.30 eV. That study's energy at a charge of −1 isn't plain r²SCAN's, whose self-interaction tends to spread a carrier. The trapped hole's energy is taken from its orbital, as calculated in the same structure without that carrier.", "At a charge of −2, its nearest P (at first 2.25 Å away) moves by under 0.05 Å on average, and its 2 nearest Bi (at first 2.73 Å away) move by under 0.05 Å on average. At a charge of 0, one Bi atom nearby moves 1.0 Å towards the site, and then has 1 Zn at 2.77 Å, 1 P at 2.82 Å and 4 Sr at 3.50 to 3.56 Å."]}, "run_times": {"this_property": ["Our DFT code, r²SCAN single point, 2 runs (10 atoms): 10 s (36 k-points) and 22 s (120 k-points) on 4 vCPUs (AMD EPYC).", "Our DFT code, r²SCAN single point with band energies (10 atoms, 72 k-points, bands at 134 k-points): 13 s on 16 vCPUs (AMD EPYC).", "Our DFT code, r²SCAN single point with band energies, 2 runs (10 atoms, 72 k-points): 16 s (bands at 16 k-points) and 16 s (bands at 15 k-points) on 4 vCPUs (AMD EPYC).", "Our DFT code, HSE06 single point with band energies (10 atoms, 50 k-points, bands at 1 k-point): 1.7 min on 16 vCPUs (AMD EPYC).", "Our DFT code, r²SCAN single point with band energies (10 atoms, 72 k-points, bands at 4 k-points): 19 s on 4 vCPUs (Intel Xeon).", "Our DFT code, r²SCAN DFPT Γ-point phonons, permittivity and Born charges with their ground state (10 atoms, 120 k-points, further k-points of its own for the field's response): 1.9 min on 16 vCPUs (AMD EPYC).", "pydefect, finite-size charge corrections, 32 runs: 1 to 6 s each on 4 vCPUs, summing to 74 s.", "Its runs, timed or not, include those on the perfect crystal, and the semilocal search for the defect's structures."]}}